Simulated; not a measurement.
{"formula": "Y2O3", "space_group": "P-3m1", "property": "surface energy and band edges", "of": {"face": "(1 0 -1 1)", "termination": "half a plane of O, with Y at 1.16 Å beneath it as cut"}, "method": {"name": "r²SCAN on a slab, with HSE06 for the band edges that are marked so", "program": "dft", "known_error": "In our tests on ten faces, ionisation energies were on average 0.4 eV off in HSE06 and 0.8 in r²SCAN, and up to 1.1 and 1.7 too low (MgO), and seven faces' affinities 0.3 and 0.4 eV off on average, and up to 0.9 and 1.2; the surface energy is untested."}, "notes": ["The band edges are the crystal's own, and leave out the face's states in the gap.", "The cut leaves half of one plane on each side, and a face that ends in a whole plane can have very different values.", "The cut breaks 28.8 Y–O (2.20 to 2.56 Å) bonds per nm², for the two new faces together.", "The slab is bare and stoichiometric. A learned potential (PET-OMat) chose its cut and starting positions, from which r²SCAN relaxed it, with its middle held. A reconstruction may have been missed.", "The remaining notes are on the crystal's structure and ground state.", "The gap in r²SCAN is typically 20 to 30% too narrow, by our tests."], "caution": "Some of these results are doubtful; see the notes after them.", "values": {"surface_energy_J_per_m2": 1.24, "ionisation_energy_eV": 6.16, "electron_affinity_eV": 1.48, "ionisation_energy_hse06_eV": 6.84, "electron_affinity_hse06_eV": 1.1, "gap_at_face_eV": 4.15, "filled_surface_states_above_valence_top_eV": 0.13, "empty_surface_states_below_conduction_bottom_eV": 0.41, "tensile_surface_stress_averaged_over_directions_N_per_m": 2.1, "outer_atoms_move_out_from_slab_middle_A": {"O": -0.55}}, "measured": ["Measured on Y2O3 (Ia-3): electron affinity 1.84 eV.", "Measured on Y2O3 (cubic, Ia-3): mean surface energy 1.66 J/m² (surface enthalpy)."], "structure": {"cell": {"a": 3.656, "c": 5.847}, "sites": [["Y", "2d", "1/3", "2/3", 0.2492], ["O", "1a", 0, 0, 0], ["O", "2d", "1/3", "2/3", 0.6467]], "relaxed_in": "r²SCAN", "starting_structure": "a calculated one from the Open Quantum Materials Database", "slab": {"atoms": 80, "thickness_A": 22.3, "surface_cell": {"a": 3.66, "b": 13.3, "gamma": 90.0}}}, "ground_state": {"method": "r²SCAN", "program": "dft", "energy_above_hull_meV_per_atom": 55, "magnetic_order": "none"}, "notes_on_the_results": {"notes": ["Relaxing forms new Y–O bonds of 2.21 Å in place of severed ones.", "It moves O atoms by up to 1.8 Å, so the values are of a face that has rearranged, and may no longer end as it was cut.", "The remaining notes are on the crystal's structure and ground state.", "The crystal lies 55 meV per atom above another structure of this formula, a measured one (COD 1513300) in space group Ia-3."]}, "run_times": {"this_property": ["The learned potential PET-OMat, first guess at the structure, which DFT may not use (5 atoms): 11 s on 4 vCPUs (AMD EPYC).", "The learned potential PET-OMat, screening and relaxations of candidate slabs, 3 runs (at most 128 atoms): from 35 s (1 face) to 2.1 min (12 faces) on 16 vCPUs, summing to 4.1 min.", "r²SCAN relaxation in a fixed cell, 2 runs (25 k-points, cell with vacuum): 8 s (15 atoms, 4 steps) and 8 s (20 atoms, 2 steps) on 4 vCPUs (AMD EPYC).", "r²SCAN relaxation in a fixed cell, 4 runs (cell with vacuum): from 13 s (30 atoms, 15 k-points, 6 steps) to 39 s (80 atoms, 10 k-points, 5 steps) on 16 vCPUs (AMD EPYC), summing to 92 s.", "r²SCAN single point, 8 runs: from 3 s (5 atoms, 180 k-points) to 25 s (30 atoms, 18 k-points, cell with vacuum) on 4 vCPUs (AMD EPYC), summing to 73 s.", "r²SCAN single point, 4 runs (cell with vacuum): from 12 s (60 atoms, 4 k-points) to 36 s (80 atoms, 12 k-points) on 16 vCPUs (AMD EPYC), summing to 87 s.", "r²SCAN single point with band energies, 3 runs: from 4 s (5 atoms, 100 k-points, bands at 1 k-point) to 13 s (20 atoms, 36 k-points, bands at 16 k-points, cell with vacuum) on 4 vCPUs (AMD EPYC), summing to 21 s.", "r²SCAN single point with band energies, 2 runs (cell with vacuum): 27 s (40 atoms, 18 k-points, bands at 32 k-points) and 82 s (80 atoms, 12 k-points, bands at 26 k-points) on 16 vCPUs (AMD EPYC).", "HSE06 single point with band energies (5 atoms, 100 k-points, bands at 2 k-points): 6 s on 16 vCPUs (AMD EPYC).", "HSE06 single point, 3 runs (cell with vacuum): from 19 s (15 atoms, 16 k-points) to 14 min (60 atoms, 4 k-points) on 16 vCPUs (AMD EPYC), summing to 18 min.", "Together these used 7.2 vCPU-hours.", "These runs were for 3 cuts of its faces together."]}}